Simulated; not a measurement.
{"property": "hyperfine couplings of a paramagnetic defect, as ESR and ENDOR would see them", "host": "silicon", "formula": "Si", "defect": "Al on a site of Si next to an interstitial Cr", "symbol": "Al_Si–Cr_i", "charge": 1, "spin_S": "2", "method": "Every coupling is calculated by DFT, and not measured, in the plane-wave PAW program VASP 6.6.1 (a patched build), with the tensors as in Szász, Hornos, Marsman and Gali (Phys. Rev. B 88, 075202). Each is under its method's name: the screened hybrid HSE06; DD-PBE0, an unscreened hybrid with a share of 1/ε∞ = 0.089 of exact exchange (with ε∞ from HSE06 in our DFT code); the meta-GGA r²SCAN; or the GGA PBEsol. With less exact exchange a trapped carrier tends to spread further. The cell has 216 sites, on r²SCAN's lattice from our DFT code, with the Γ point alone, a cutoff of 400 eV and the PAW files Al_GW, Cr_pv and Si_GW. The starting structure and the spin came from an earlier search over sites, shapes and spins, in r²SCAN and HSE06 in our DFT code. HSE06 relaxed it at that spin, aiming at forces under 0.05 eV/Å. Each method was then made self-consistent at that one structure and spin, from HSE06's orbitals. To show the one k-point's error, which is probably smaller in the hybrids, PBEsol was also run on a 2×2×2 Monkhorst–Pack mesh. The contact term includes VASP's perturbative term for the core's polarisation at Cr, which VASP finds with a GGA's potential in every method. It leaves out the frozen core's polarisation at Al and Si. No zero-field splitting is given, since this method can't give one for spins on heavier atoms or on separate anions. The calculation is scalar-relativistic, with no spin–orbit coupling, and so has no g shift and no orbital term. It has no vibrations either. Nuclear spins, moments and abundances are from EasySpin's table, after Stone (IAEA INDC(NDS)-0658 and 0650).", "lab_check": "For transition-metal guests' own nuclei, the method missed its check against 28 measured couplings: HSE06's median error in a coupling's size was 39%, with 8 within 30%. DD-PBE0's was 39%, r²SCAN's 51% and PBEsol's 48%. Even the 16 d³ and d⁵ ions of V to Fe, which have little orbital moment, were all too small in size in HSE06, by 30 to 57%. The 5 d⁷ and d⁸ ions of Co, Ni and Cu, whose orbital term is left out, were all too large, by 15 to 216%. For nuclei other than transition-metal guests' own, the method passed its check against 73 measured couplings of 45 centres: HSE06's median error in a coupling's size was 7%, with 65 within 30%. DD-PBE0's was 7%, r²SCAN's 10% and PBEsol's 19%. HSE06's median error in 16 measured quadrupole couplings' sizes was 8%, and 58 of 71 centres had the point group of their source's model. Signs weren't checked, and many of the measured values were read from abstracts or from others' tables. Another 8 measured centres have no finished calculation.", "known_error": "In tests in HSE06 on a few centres, the largest coupling of the atom with the most spin changed by up to 7% in a cell twice as large (5 centres, in SiC, AlN, Si₃N₄ and HfO₂), by up to 3% with a higher cutoff and finer grids (9 centres), and by under 1% when relaxed further (10). In the first two of those tests, weaker couplings changed by up to 11% and 6%. All of those were at the Γ point. For five more centres in smaller cells of InGaZnO₄, In₂O₃ and ZnO, three of them at a mean-value point, the higher cutoff and finer grids changed none by over 4%. In narrower gaps the spin reaches further, and the errors are larger: for Se⁺ in Si, in PBEsol, 512 sites on a mesh changed the nearest Si's coupling by about 20%, and a weaker one by over a factor of two. Each PAW file was tested on a few small radicals or free ions, against all-electron X2C in PySCF in the same functional, with the coupling's operator by our own code. Each isotope below has VASP's error in a for the worst test with s-like spin, and for the worst with pure p or d spin, whose a comes from polarisation alone, where there was such a test. Those errors are percentages of the all-electron HSE06 value, and a positive one lies on the side away from zero. With p or d spin, much of r²SCAN's and PBEsol's difference from HSE06 in a is this error in the core's treatment, so b and the atoms' spins compare the functionals more fairly. The field gradients weren't tested in that way. Quadrupole couplings of B, Zn, Ga, Ge and In may be somewhat off. Searching 61 defects again, with three times the random moves, found a lower state at 7 of their 183 stable charges (4%).", "definitions": "Couplings are for H = S·A·I, with the state's whole spin S, and include the sign of the isotope's magnetic moment. The isotropic part a is the contact term. The axial part b is half of the dipolar principal value of largest size, so an axial tensor has a + 2b along its axis and a − b across it. At g = 2, 28.0 MHz splits a line by 1 mT. Vzz is the electric field gradient's principal value of largest size, and η is |Vxx − Vyy|/|Vzz|. In the methods other than HSE06, b and Vzz are from the principal values whose axes lie nearest to HSE06's. An atom's spin is the net spin, in electrons, of all the space that is nearer to it than to any other atom, so a vacancy's is shared among its neighbours. The parts by angular momentum are those within its PAW sphere, which misses much of a diffuse orbital and can take in some of a neighbour's. Places are in Å from the defect's middle. They and the axes are in the Cartesian frame of the primitive cell below. A small v is a vacancy.", "notes": ["Spin lies in the d shell of Cr. Except in high-spin d⁵ and octahedral d³, the missing orbital term can change its couplings by up to a factor of three, or even their sign.", "The quadrupole coupling of Al may be somewhat too small, through its PAW file."], "structure_in_HSE06": {"in_words": "One Al lies on a 4-fold site of Si, with 4 Si at 2.36 to 2.55 Å and 1 Cr at 2.48 Å. One Cr lies between the sites, with 1 Al at 2.48 Å and 9 Si at 2.53 to 2.83 Å. Those two atoms are 2.48 Å apart.", "atoms_as_element_x_y_z_spin": ["Al 0.70 0.70 0.75 -0.02", "Cr -0.70 -0.70 -0.75 3.70", "Si 2.08 2.08 2.05 -0.01", "Si -0.81 -0.81 1.99 0.05", "Si 0.64 -2.21 -2.27 0.05", "Si -2.21 0.64 -2.27 0.05", "Si -2.20 -2.21 0.64 0.05", "Si 1.95 -0.82 -0.87 -0.01", "Si -0.82 1.95 -0.87 -0.01", "Si -3.50 -0.78 -0.79 0.03", "Si -0.78 -3.51 -0.79 0.03", "Si -0.77 -0.77 -3.58 0.04"]}, "spin_on_all_atoms_by_element": {"HSE06": {"Al": -0.02, "Cr": 3.7, "Si": 0.32}, "DD-PBE0": {"Al": 0.01, "Cr": 3.42, "Si": 0.57}, "r²SCAN": {"Al": 0.01, "Cr": 3.51, "Si": 0.48}, "PBEsol": {"Al": 0.04, "Cr": 3.02, "Si": 0.95}, "PBEsol on the mesh": {"Al": 0.03, "Cr": 3.13, "Si": 0.84}}, "isotopes": {"⁵³Cr": {"I": "3/2", "γ/2π_MHz/T": -2.411, "Q_barn": -0.15, "natural_abundance_percent": 9.501, "tests_on_radicals": {"with pure d spin": {"all_electron_a_in_HSE06_MHz": 62.9, "VASP's_error_percent": {"HSE06": 1, "r²SCAN": 27, "PBEsol": 7}}}}, "²⁷Al": {"I": "5/2", "γ/2π_MHz/T": 11.103, "Q_barn": 0.1466, "natural_abundance_percent": 100.0, "tests_on_radicals": {"with s-like spin": {"all_electron_a_in_HSE06_MHz": 640, "VASP's_error_percent": {"HSE06": -1, "r²SCAN": -5, "PBEsol": 0}}, "with pure p spin": {"all_electron_a_in_HSE06_MHz": -118, "VASP's_error_percent": {"HSE06": 4, "r²SCAN": 11, "PBEsol": -4}}, "VASP's_error_in_b_in_HSE06_percent": 0}}, "²⁹Si": {"I": "1/2", "γ/2π_MHz/T": -8.465, "natural_abundance_percent": 4.6832, "tests_on_radicals": {"with s-like spin": {"all_electron_a_in_HSE06_MHz": -416, "VASP's_error_percent": {"HSE06": 1, "r²SCAN": -5, "PBEsol": 2}}, "with pure p spin": {"all_electron_a_in_HSE06_MHz": -145, "VASP's_error_percent": {"HSE06": 3, "r²SCAN": -15, "PBEsol": 8}}, "VASP's_error_in_b_in_HSE06_percent": -1}}}, "about_the_shells": "No symmetry was imposed on the runs. The approximate point group has those of the crystal's operations that keep the nearby atoms within 0.07 Å (0.2 Å in a flexible network, if its bonds match), and the main spins and their couplings within 15%, in HSE06 or on a mesh if one was run. Spins and tensors are averaged over it, since the supercell and its k-point often have less symmetry than the defect. Where they split like nuclei by more than that, the group found is too low. A shell is the nuclei of one element that lie about as far from the defect's middle and whose principal values match within about 5% of the largest, by symmetry or by chance. Its values are their mean, and its place, neighbours and axis are those of one of them. Only the defect's own atoms, those with the most spin and the most strongly coupled are given, and none that lies nearly as close to the defect's image in the next cell. The values are for one frozen structure, whose spin can be gathered on fewer atoms than ESR finds. A real centre that hops or tunnels between like distortions shows their average, and one on another of the host's sites may differ.", "approximate_point_group": "Cs", "shells": [{"nucleus": "⁵³Cr", "count": 1, "role": "the defect's own and the one with the most spin in HSE06", "place_Å": "-0.70 -0.70 -0.75", "neighbours": "1 Al at 2.48 Å and 9 Si at 2.53 to 2.83 Å", "spin_on_each_atom": {"HSE06": 3.697, "DD-PBE0": 3.415, "r²SCAN": 3.514, "PBEsol": 3.015, "PBEsol on the mesh": 3.129}, "spin_in_its_sphere_in_HSE06": {"s": 0.037, "p": 0.038, "d": 3.46}, "isotropic_a_MHz": {"HSE06": 17.6, "DD-PBE0": 15.7, "r²SCAN": 6.89, "PBEsol": 14.5, "PBEsol on the mesh": 14.7}, "core's_part_of_a_in_HSE06_MHz": 49.4, "axial_b_MHz": {"HSE06": -3.21, "DD-PBE0": -2.81, "r²SCAN": -2.37, "PBEsol": -2.36, "PBEsol on the mesh": -2.21}, "principal_values_in_HSE06_MHz": [20.8, 20.7, 11.2], "axis_of_b_in_HSE06": "-0.17 -0.17 0.97", "quadrupole_coupling_eQVzz/h_MHz": {"HSE06": 18.0, "DD-PBE0": 13.8, "r²SCAN": 12.0, "PBEsol": 9.53, "PBEsol on the mesh": 8.87}, "η_in_HSE06": 0.21}, {"nucleus": "²⁷Al", "count": 1, "role": "the defect's own", "place_Å": "0.70 0.70 0.75", "from_the_nearest_atom_with_the_most_spin_Å": 2.48, "neighbours": "4 Si at 2.36 to 2.55 Å and 1 Cr at 2.48 Å", "spin_on_each_atom": {"HSE06": -0.017, "DD-PBE0": 0.01, "r²SCAN": 0.006, "PBEsol": 0.038, "PBEsol on the mesh": 0.029}, "spin_in_its_sphere_in_HSE06": {"s": -0.005, "p": -0.016, "d": 0.003}, "isotropic_a_MHz": {"HSE06": -11.1, "DD-PBE0": -8.76, "r²SCAN": -10.1, "PBEsol": -4.86, "PBEsol on the mesh": -6.81}, "axial_b_MHz": {"HSE06": -2.89, "DD-PBE0": -2.49, "r²SCAN": -2.59, "PBEsol": -2.02, "PBEsol on the mesh": -1.73}, "principal_values_in_HSE06_MHz": [-16.9, -8.66, -7.83], "axis_of_b_in_HSE06": "0.71 -0.71 0.00", "quadrupole_coupling_eQVzz/h_MHz": {"HSE06": -17.0, "DD-PBE0": -17.1, "r²SCAN": -16.8, "PBEsol": -17.1, "PBEsol on the mesh": -16.8}, "η_in_HSE06": 0.73}, {"nucleus": "²⁹Si", "count": 2, "place_Å": "1.95 -0.82 -0.87", "from_the_nearest_atom_with_the_most_spin_Å": 2.65, "neighbours": "3 Si at 2.35 to 2.37 Å, 1 Al at 2.55 Å and 1 Cr at 2.65 Å", "spin_on_each_atom": {"HSE06": -0.011, "DD-PBE0": 0.012, "r²SCAN": 0.007, "PBEsol": 0.035, "PBEsol on the mesh": 0.032}, "spin_in_its_sphere_in_HSE06": {"s": -0.004, "p": -0.015, "d": 0.001}, "isotropic_a_MHz": {"HSE06": 8.0, "DD-PBE0": 5.84, "r²SCAN": 6.92, "PBEsol": 4.63, "PBEsol on the mesh": 4.37}, "axial_b_MHz": {"HSE06": 2.33, "DD-PBE0": 2.16, "r²SCAN": 2.38, "PBEsol": 1.97, "PBEsol on the mesh": 1.72}, "principal_values_in_HSE06_MHz": [12.7, 7.59, 3.75]}, {"nucleus": "²⁹Si", "count": 1, "place_Å": "-2.20 -2.21 0.64", "from_the_nearest_atom_with_the_most_spin_Å": 2.55, "neighbours": "4 Si at 2.33 to 2.41 Å and 1 Cr at 2.55 Å", "spin_on_each_atom": {"HSE06": 0.047, "DD-PBE0": 0.064, "r²SCAN": 0.062, "PBEsol": 0.084, "PBEsol on the mesh": 0.079}, "spin_in_its_sphere_in_HSE06": {"s": -0.004, "p": 0.003, "d": 0.008}, "isotropic_a_MHz": {"HSE06": 8.79, "DD-PBE0": 8.02, "r²SCAN": 8.45, "PBEsol": 5.8, "PBEsol on the mesh": 5.76}, "axial_b_MHz": {"HSE06": 0.68, "DD-PBE0": 0.83, "r²SCAN": 0.86, "PBEsol": 0.97, "PBEsol on the mesh": 0.87}, "principal_values_in_HSE06_MHz": [10.2, 8.75, 7.46]}, {"nucleus": "²⁹Si", "count": 2, "place_Å": "0.64 -2.21 -2.27", "from_the_nearest_atom_with_the_most_spin_Å": 2.53, "neighbours": "4 Si at 2.33 to 2.42 Å and 1 Cr at 2.53 Å", "spin_on_each_atom": {"HSE06": 0.051, "DD-PBE0": 0.068, "r²SCAN": 0.066, "PBEsol": 0.088, "PBEsol on the mesh": 0.082}, "spin_in_its_sphere_in_HSE06": {"s": -0.003, "p": 0.004, "d": 0.007}, "isotropic_a_MHz": {"HSE06": 7.69, "DD-PBE0": 7.16, "r²SCAN": 7.57, "PBEsol": 5.21, "PBEsol on the mesh": 5.35}, "axial_b_MHz": {"HSE06": 0.9, "DD-PBE0": 1.03, "r²SCAN": 1.07, "PBEsol": 1.17, "PBEsol on the mesh": 1.03}, "principal_values_in_HSE06_MHz": [9.49, 7.66, 5.91]}, {"nucleus": "²⁹Si", "count": 1, "place_Å": "-0.81 -0.81 1.99", "from_the_nearest_atom_with_the_most_spin_Å": 2.75, "neighbours": "3 Si at 2.34 to 2.39 Å, 1 Al at 2.47 Å and 1 Cr at 2.75 Å", "spin_on_each_atom": {"HSE06": 0.053, "DD-PBE0": 0.067, "r²SCAN": 0.065, "PBEsol": 0.078, "PBEsol on the mesh": 0.068}, "spin_in_its_sphere_in_HSE06": {"s": 0.002, "p": 0.011, "d": 0.003}, "isotropic_a_MHz": {"HSE06": -3.71, "DD-PBE0": -2.52, "r²SCAN": -2.25, "PBEsol": -1.03, "PBEsol on the mesh": -2.38}, "axial_b_MHz": {"HSE06": -2.07, "DD-PBE0": -2.34, "r²SCAN": -2.44, "PBEsol": -2.51, "PBEsol on the mesh": -2.25}, "principal_values_in_HSE06_MHz": [-7.85, -1.76, -1.52], "axis_of_b_in_HSE06": "0.71 0.71 -0.01"}, {"nucleus": "²⁹Si", "count": 1, "place_Å": "-3.56 -3.56 1.98", "from_the_nearest_atom_with_the_most_spin_Å": 4.88, "neighbours": "4 Si at 2.33 to 2.36 Å", "spin_on_each_atom": {"HSE06": 0.016, "DD-PBE0": 0.021, "r²SCAN": 0.018, "PBEsol": 0.026, "PBEsol on the mesh": 0.026}, "spin_in_its_sphere_in_HSE06": {"s": 0.003, "p": 0.005, "d": 0.001}, "isotropic_a_MHz": {"HSE06": -6.12, "DD-PBE0": -6.62, "r²SCAN": -7.07, "PBEsol": -6.66, "PBEsol on the mesh": -7.09}, "axial_b_MHz": {"HSE06": -0.63, "DD-PBE0": -0.76, "r²SCAN": -0.68, "PBEsol": -0.88, "PBEsol on the mesh": -0.82}, "principal_values_in_HSE06_MHz": [-7.38, -5.51, -5.48], "axis_of_b_in_HSE06": "-0.57 -0.57 0.59"}, {"nucleus": "²⁹Si", "count": 2, "place_Å": "-3.57 1.99 -3.59", "from_the_nearest_atom_with_the_most_spin_Å": 4.86, "neighbours": "4 Si at 2.33 to 2.36 Å", "spin_on_each_atom": {"HSE06": 0.008, "DD-PBE0": 0.014, "r²SCAN": 0.01, "PBEsol": 0.021, "PBEsol on the mesh": 0.021}, "spin_in_its_sphere_in_HSE06": {"s": 0.002, "d": 0.001}, "isotropic_a_MHz": {"HSE06": -5.08, "DD-PBE0": -5.67, "r²SCAN": -6.03, "PBEsol": -5.9, "PBEsol on the mesh": -6.28}, "axial_b_MHz": {"HSE06": -0.31, "DD-PBE0": -0.46, "r²SCAN": -0.36, "PBEsol": -0.63, "PBEsol on the mesh": -0.6}, "principal_values_in_HSE06_MHz": [-5.69, -4.83, -4.72], "axis_of_b_in_HSE06": "0.70 -0.43 0.57"}], "agreement_between_methods": {"about": "Each is against HSE06. The overlap is 1 − Σ|s − s′|/Σ(|s| + |s′|) over all atoms, and is 1 where their spins are the same. The counts and the mean are over the shells above that have a principal value of 5 MHz or more in HSE06, and the mean is of the changes' sizes, in the principal value whose axis lies nearest to that of HSE06's largest.", "DD-PBE0": {"overlap_of_the_atoms'_spins": 0.93, "shells_with_the_same_sign_of_a": "8 of 8", "same_strongest_shell": true, "mean_change_in_the_largest_principal_value_percent": 12}, "r²SCAN": {"overlap_of_the_atoms'_spins": 0.95, "shells_with_the_same_sign_of_a": "8 of 8", "same_strongest_shell": false, "mean_change_in_the_largest_principal_value_percent": 15}, "PBEsol": {"overlap_of_the_atoms'_spins": 0.84, "shells_with_the_same_sign_of_a": "8 of 8", "same_strongest_shell": true, "mean_change_in_the_largest_principal_value_percent": 26}}, "host_crystal": {"space_group": "Fd-3m", "primitive_cell_Å": ["0.0000 2.7221 -2.7221", "-2.7221 -2.7221 0.0000", "0.0000 2.7221 2.7221"], "supercell_matrix": [[-3, -6, -3], [-3, 0, 3], [-3, 0, -3]], "nearest_image_Å": 16.3}, "run_times": ["a rough start in PBEsol or PBEsol+U, an HSE06 relaxation, and the couplings in HSE06 and then in the three other methods, and in PBEsol on a mesh, in VASP (217 atoms): 5,817 s on 32 vCPUs (Intel Xeon)."]}